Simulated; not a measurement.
{"formula": "V3Sb2S6", "space_group": "P6_3/mcm", "property": "band gap", "method": {"name": "HSE06, without phonons or spin–orbit coupling", "program": "dft", "known_error": "In our tests HSE06 left no gap in two magnets that are measured to have one of about 1 eV or more."}, "notes": ["The calculation keeps the crystal's symmetry, so it could miss a gap that needs orbitals or charges to order, or atoms to pair.", "The remaining notes are on the crystal's structure and ground state.", "Without a U, r²SCAN can turn an insulating sulfide or selenide with moments into a metal, as r²SCAN did GaV₄S₈ in our tests, though most such metals had no gap in HSE06 either."], "caution": "The crystal's structure or ground state is in some doubt; see the notes after the results.", "structure": {"cell": {"a": 5.562, "c": 16.601}, "sites": [["Sb", "4d", "1/3", "2/3", 0], ["V", "6g", 0.3216, 0, 0.25], ["S", "4e", 0, 0, 0.1594], ["S", "8h", "1/3", "2/3", 0.1648]], "relaxed_in": "r²SCAN", "starting_structure": "a guess, made by putting other elements into a known structure and scaling its cell"}, "values": {"band_gap_eV": 0.0, "sizes_of_the_largest_moments_within_atomic_spheres_μB": {"V": 1.35, "S": 0.12}}, "ground_state": {"method": "r²SCAN", "program": "dft", "energy_above_hull_meV_per_atom": 72, "band_gap_eV": 0.0, "band_gap_with_spin_orbit_eV": 0.0, "magnetic_order": "antiferromagnetic"}, "notes_on_the_results": {"notes": ["The bands touch, cross or nearly do, so any gap is under 0.05 eV.", "The band edges aren't followed once the gap has closed, so how far the bands overlap or have crossed is unknown.", "The remaining notes are on the crystal's structure and ground state.", "DFT often gives a metal weak moments that the real one lacks, so this one's may not be real.", "In its magnetic order, a distortion shifts atoms by up to 0.03 Å, which is averaged out in the structure that is given."]}, "run_times": {"this_property": ["HSE06 single point with band energies (44 atoms, 6 k-points, bands at 9 k-points, spin-polarised): 2.4 min on 32 vCPUs (AMD EPYC).", "PBEsol+U single point, 4 runs (44 atoms, 4 k-points, spin-polarised): 18 to 21 s each on 4 vCPUs (AMD EPYC), summing to 81 s.", "PBEsol+U search for the lowest filling of the orbitals (44 atoms, 4 k-points, spin-polarised, light settings): 86 s on 16 vCPUs (AMD EPYC).", "HSE06 single point (44 atoms, 6 k-points, spin-polarised): 41 s on 32 vCPUs (AMD EPYC).", "Together these used 2.1 vCPU-hours."]}}